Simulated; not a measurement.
{"title": "A matched pair for the selective deposition of Ru: RuO₄, with no inhibitor, on TiSi₂(001) and on SiO₂", "precursor": "RuO₄ [ruthenium tetroxide]", "co-reactant": "H₂ [hydrogen]", "series": ["Selective deposition: RuO₄ [ruthenium tetroxide], with no inhibitor, on two surfaces. The first is each member in turn, and the second is amorphous SiO₂ with 4.1 OH per nm²", "Selective deposition: each precursor, with no inhibitor, on two surfaces. The first is bare C54-TiSi₂(001), and the second is amorphous SiO₂ with 4.1 OH per nm²"], "method": "Plane-wave PAW DFT, on periodic slabs. Learned potentials quenched any glass and proposed the poses and paths, and r²SCAN+rVV10 refined the lowest, so it gives the structures, bond lengths and charges. The other functionals' energies are single points on those structures, with hybrids only where the slab has a gap. A lower pose or path may exist, and only a few sorts of first reaction were searched.", "known_errors": "Such calculations failed our test of whether they predict a measured selectivity. A kinetic rule, which we fixed beforehand, turned their energies into a call of growth on one surface, on the other, or with no selectivity. It was right for 22 of 50 published cases (44%), where always saying “no selectivity” is right for 25. Of the 25 selective cases it got 6 and had 3 backwards, and it called 9 of the other 25 selective. Where all the functionals agreed it was right for 19 of 38. On 24 further cases it got 11, as does that same guess. This tests the slabs, the energies and that rule together, and says nothing of any one energy's accuracy. The simpler comparisons of rates that are given here weren't tested themselves, and neither they nor the methods' agreement should be read as a forecast of whether or where a film grows. Each surface is one small, ideal patch, which is taken to stay as it is. A rate is that of the most reactive site that was found, however scarce, so a face with few such sites can seem as reactive as one with many. Steps, grain boundaries, dirt, later reactions, the precursor's decomposition in the gas and the growth of nuclei are left out, so a ratio of first steps' rates isn't a film's selectivity. This method's transition states missed our check against measurements: r²SCAN+rVV10 put 18 of 19, mostly of small molecules on silicon and metals, lower against the gas than experiments do, and was off by 0.38 eV on average (76% of their mean size, or 3.7 decades in a rate at 250 °C), and rev-vdW-DF2 by 0.30 eV (59%). A second check judged r²SCAN+rVV10's mean errors by pass marks that we fixed beforehand. Its measurements are mostly of small molecules, and its desorptions mostly of weakly bound ones, near 200 K. The 55 free-energy barriers to desorption from metals were 22% off, mostly too high, which passes, but is no better than guessing one value for all (rev-vdW-DF2 was 30% off, mostly too low, and misses). Without Au and Ag r²SCAN+rVV10's error is 32%, which would miss. The 31 on bare oxides and graphite were 18% off, which passes (rev-vdW-DF2 was 29% off, and misses). The 20 prefactors of desorption were 1.5 decades off, mostly too high, which only just passes, but is no better than guessing one value for all. The 16 free-energy barriers to a first reaction on metals were 26% off, mostly too low, which misses (rev-vdW-DF2 was 26% off, mostly too low, and misses). The 14 free-energy barriers to a layer's decomposition on metals were 51% off, mostly too high, which misses, and is no better than guessing one value for all (rev-vdW-DF2 was 50% off, and misses). The worst was four times too high, in a perfect layer that left its fragments no free site, and 3 more layers gave no value. The 10 chances that a precursor reacts at a collision were 4.2 decades off, too high in 8, which misses, and is no better than guessing one value for all (rev-vdW-DF2 was 4.0 decades off, too high in 8, and misses). About half of those references are our estimates from the dose that saturates a face, whereas the calculation is for its best site. The 12 chances that H₂ or CH₄ reacts at a collision with a metal were 1.6 decades off, too high in 12, which passes (rev-vdW-DF2 was 1.0 decades off, too high in 10, and passes). The 43 full layers' densities were 27% off, which misses. On metals the outcome was right for 42 of 43 molecules that react on heating, and 18 of 27 that leave whole, which misses. Another 5 of its slowest cases hadn't ended. No rate was checked for a precursor of Mo, Ru or Hf, on a native oxide, or for any precursor on a layer. The TiSi₂(001) slab isn't in its lowest form. The values here count from the slab as it was prepared, unless they say otherwise. We didn't test whether a state has taken a lower form. The SiO₂ slab isn't in its lowest form. The values here count from the slab as it was prepared, unless they say otherwise.", "definitions": "Energies are electronic ones, in eV, with no zero-point term. A binding energy, a top and a reaction energy count from the surface and the molecule apart, and are negative where they lie lower. A reaction's top is its highest saddle, or what stands in for one, and its products may lie higher still. Its barrier is that top above the whole molecule's bound state, as it's given. No barrier was searched between that state and the gas or a path's start, so the desorption barrier is taken as the binding's size. A reaction's values are those of the site where its path was followed, and its product may lie lower at another. A table of the fastest reaction's rates takes each method's own fastest at each temperature. A star marks what is bound to the surface, and ·H a molecule or ligand that has taken up a hydrogen.", "rates": {"about": "Rates are by transition-state theory, from each named method's energies on r²SCAN+rVV10's structures, with a value for each temperature. The spread is the range of the methods' logarithms. rev-vdW-DF2 and optB88-vdW are close kin, so their agreement shows little. Gases are ideal, with their translation, rigid rotation, symmetry number and spin. Calculated vibrations are r²SCAN+rVV10's harmonic ones, of the whole molecule and of the surface's light atoms that it engages. A small imaginary one counts as real, and any under 50 cm⁻¹ is raised to that. Every site is taken to cover 0.2 nm², to match the calculated one, to ignore its neighbours and to trap each molecule that strikes it while it's empty. Desorption follows from that by detailed balance. “At once” marks a constant over kT/h, about 10¹³ s⁻¹, where this theory fails and no spread is given. A reaction's rate is how fast an unreacted site is converted for good, if that were its only reaction. A product can fall back until its by-product leaves, or until a further step uses it up, which is assumed to take a second. Only the time that a site spends unreacted is counted, so a rate can exceed that step's. An H atom that splits off an arriving molecule on a metal is assumed not to return. The rate includes the wait for a molecule, so it can't exceed the collisions, and methods that all reach that limit may still differ on the barrier. Tunnelling, other conformers and a weakly bound molecule's free gliding are left out, so the spread isn't the whole error. These are single steps on an ideal face, and not rates of growth.", "celsius": [150, 250, 350], "pressures_Pa": {"precursor": 10, "co-reactant": 100}}, "surfaces": {"TiSi₂(001)": {"is": "bare C54-TiSi₂(001)", "note": "This four-layer slab takes a slight (2×1) distortion, which is calculated and not a measured one.", "work_function_eV": {"r²SCAN+rVV10": 3.84}}, "SiO₂": {"is": "amorphous SiO₂ with 4.1 OH per nm²", "note": "This is one patch of 1.5 nm² of one glass, whose sites differ from each other and from other patches'. It has strained small rings, and hollows about 5 Å deep.", "slab's_band_edges_from_the_vacuum_eV": {"r²SCAN+rVV10": {"highest_filled": -8.15, "lowest_empty": -1.93}, "HSE06-D3(BJ)": {"highest_filled": -9.09, "lowest_empty": -1.75}}}}, "precursor_on_the_clean_surfaces": {"TiSi₂(001)": {"cell": "1.57 nm², 96 atoms before the gas, 3×3 k-points and 540 eV", "doubts": ["Some of these results are doubtful; see the notes after them."], "whole_molecule": {"held_by": "3 bonds between its O and the face's Ti and 2 bonds between its O and the face's Si", "shortest_distances_Å": {"its O to the face's Ti": 1.8, "its O to the face's Si": 1.71}, "its_most_stretched_bond": "Ru–O, by 21%", "bader_charge_of_the_bound_molecule_e": -2.89, "binding_energy_eV": {"r²SCAN+rVV10": -7.48, "rev-vdW-DF2": -6.62, "optB88-vdW": -6.94, "spread": "0.86 eV (11%)"}, "vibrations": "calculated", "desorption": {"log10_prefactor_per_second_at_250_C": 17.7, "log10_rate_constant_per_second": {"r²SCAN+rVV10": [-70.4, -53.5, -42.1], "rev-vdW-DF2": [-60.1, -45.2, -35.1], "optB88-vdW": [-63.9, -48.3, -37.7], "spread": [10.3, 8.3, 7.0]}}}, "fastest_reaction_by_r²SCAN+rVV10_at_250_C": {"equation": "RuO₄ → Ru* + O* + O* + O* + O*, in which further bonds part too", "doubts": ["Some of these results are doubtful; see the notes after them."], "sort": "scission of its Ru–O bond", "lengths_at_its_top_Å": {"Ru–O, parting": 2.4}, "bader_charge_of_the_gas's_atoms_at_its_end_e": -6.39, "barrier_eV": "Its top lies below the bound state that is given.", "top_eV": {"r²SCAN+rVV10": -11.02, "rev-vdW-DF2": -9.94, "optB88-vdW": -10.23, "spread": "1.08 eV (10%)"}, "reaction_energy_eV": {"r²SCAN+rVV10": -12.92, "rev-vdW-DF2": -11.7, "optB88-vdW": -11.94, "spread": "1.22 eV (9%)"}, "vibrations": "calculated", "notes_on_the_results": {"doubts": ["Another proposed path, which might be lower, came to nothing in DFT.", "One of its bonds parts where no saddle was located, so its saddle is that of another stage.", "Bonds other than its own changed too, and the energies include that.", "Its reaction energy is that of a lower form of the product, to which no way was calculated."]}}, "log10_rate_of_the_fastest_reaction_per_site_per_second": {"r²SCAN+rVV10": [4.3, 4.3, 4.2], "rev-vdW-DF2": [4.3, 4.3, 4.2], "optB88-vdW": [4.3, 4.3, 4.2], "spread": [0.0, 0.0, 0.0]}, "notes_on_the_results": {"doubts": ["The face has rearranged under the bound molecule, in that 4 of its Si–Si and 2 of its Ti–Si bonds parted. The binding includes that, and no barrier to it was searched for.", "The bound molecule has a bond far longer than in the gas (Ru–O, by 21%), so it's only loosely called whole.", "One of its paths starts from a minimum at about -11.1 eV in r²SCAN+rVV10, which lies below the bound molecule but wasn't counted as whole. A molecule that settles there is held more firmly, and may face higher barriers, than is given."]}}, "SiO₂": {"cell": "1.45 nm², 101 atoms before the gas, 1×1 k-points and 540 eV", "whole_molecule": {"held_by": "no bond or hydrogen bond, going by distances", "shortest_distances_Å": {"its Ru to the face's O": 3.24}, "bader_charge_of_the_bound_molecule_e": -0.02, "binding_energy_eV": {"r²SCAN+rVV10": -0.64, "rev-vdW-DF2": -0.49, "optB88-vdW": -0.7, "HSE06-D3(BJ)": -0.7, "ωB97M-V": -0.62, "spread": "0.21 eV (33%)"}, "vibrations": "calculated", "desorption": {"log10_prefactor_per_second_at_250_C": 15.2, "log10_rate_constant_per_second": {"r²SCAN+rVV10": [8.9, 10.1, 10.9], "rev-vdW-DF2": [10.6, 11.5, 12.1], "optB88-vdW": [8.2, 9.5, 10.4], "HSE06-D3(BJ)": [8.2, 9.6, 10.5], "ωB97M-V": [9.1, 10.3, 11.1], "spread": [2.4, 2.0, 1.7]}}}, "fastest_reaction_by_r²SCAN+rVV10_at_250_C": {"equation": "O–H* + RuO₄ → O–RuO₃(OH)*", "doubts": ["Some of these results are doubtful; see the notes after them."], "sort": "addition of the face's O–H to its oxo ligand", "lengths_at_its_top_Å": {"O–H, parting": 1.39, "H–O, forming": 1.07, "Ru–O, forming": 2.22}, "bader_charge_of_the_gas's_atoms_at_its_end_e": -0.1, "barrier_eV": {"r²SCAN+rVV10": 1.28, "rev-vdW-DF2": 1.2, "optB88-vdW": 1.24, "HSE06-D3(BJ)": 1.5, "ωB97M-V": 1.59, "spread": "0.39 eV (30%)"}, "top_eV": {"r²SCAN+rVV10": 0.64, "rev-vdW-DF2": 0.71, "optB88-vdW": 0.53, "HSE06-D3(BJ)": 0.81, "ωB97M-V": 0.97, "spread": "0.44 eV (69%)"}, "reaction_energy_eV": {"r²SCAN+rVV10": 0.51, "rev-vdW-DF2": 0.62, "optB88-vdW": 0.41, "HSE06-D3(BJ)": 0.64, "ωB97M-V": 0.67, "spread": "0.26 eV (51%)"}, "vibrations": "calculated", "log10_prefactor_per_second_at_250_C": 11.0, "notes_on_the_results": {"doubts": ["By r²SCAN+rVV10 at 250 °C its product mostly falls back, so its rate rests on the assumed further step, and would be higher if that is quicker."]}}, "log10_rate_of_the_fastest_reaction_per_site_per_second": {"r²SCAN+rVV10": [-19.1, -17.8, -16.9], "rev-vdW-DF2": [-20.4, -18.8, -17.7], "optB88-vdW": [-17.9, -16.8, -16.0], "HSE06-D3(BJ)": [-20.7, -19.1, -17.9], "ωB97M-V": [-21.1, -19.4, -18.2], "spread": [3.2, 2.6, 2.2]}}}, "co_reactant_on_the_clean_surface": {"TiSi₂(001)": {"cell": "1.57 nm², 96 atoms before the gas, 3×3 k-points and 510 eV", "whole_molecule": {"held_by": "no bond or hydrogen bond, going by distances", "shortest_distances_Å": {"its H to the face's Ti": 2.03}, "its_most_stretched_bond": "H–H, by 6%", "bader_charge_of_the_bound_molecule_e": -0.09, "binding_energy_eV": {"r²SCAN+rVV10": -0.43, "rev-vdW-DF2": -0.39, "optB88-vdW": -0.37, "spread": "0.06 eV (14%)"}, "vibrations": "calculated", "desorption": {"log10_prefactor_per_second_at_250_C": 14.7, "log10_rate_constant_per_second": {"r²SCAN+rVV10": [10.8, 11.5, 12.0], "rev-vdW-DF2": [11.2, 11.9, 12.3], "optB88-vdW": [11.5, 12.1, 12.5], "spread": [0.7, 0.6, 0.5]}}}, "fastest_reaction_by_r²SCAN+rVV10_at_250_C": {"equation": "H₂ → H* + H*", "doubts": ["Some of these results are doubtful; see the notes after them."], "sort": "scission of its H–H bond", "lengths_at_its_top_Å": {"H–H, parting": 1.29}, "bader_charge_of_the_gas's_atoms_at_its_end_e": -1.39, "barrier_eV": {"r²SCAN+rVV10": 0.38, "rev-vdW-DF2": 0.41, "optB88-vdW": 0.44, "spread": "0.06 eV (16%)"}, "top_eV": {"r²SCAN+rVV10": -0.05, "rev-vdW-DF2": 0.02, "optB88-vdW": 0.07, "spread": "0.12 eV"}, "reaction_energy_eV": {"r²SCAN+rVV10": -0.54, "rev-vdW-DF2": -0.45, "optB88-vdW": -0.41, "spread": "0.13 eV (24%)"}, "vibrations": "calculated", "log10_prefactor_per_second_at_250_C": 12.5, "notes_on_the_results": {"doubts": ["By r²SCAN+rVV10 at 250 °C its H could return within a second, so its rate holds only if that H is carried off."]}}, "log10_rate_of_the_fastest_reaction_per_site_per_second": {"r²SCAN+rVV10": [4.7, 4.5, 4.4], "rev-vdW-DF2": [3.8, 3.8, 3.8], "optB88-vdW": [3.2, 3.3, 3.4], "spread": [1.5, 1.2, 1.0]}}}, "comparison": {"about": "These are calculated steps on ideal slabs, and no forecast of whether or where a film grows, even where the methods agree. A rule that we built on such steps called 22 of 50 published cases of selective deposition rightly (44%), where always saying “no selectivity” gets 25. What follows comes from the same states as the rates above. The precursor's uptake is how often an empty site gains it for at least a second. Where the bound molecule stays that long, every collision is assumed to count, less any that a calculated saddle before that state turns back. Otherwise it's the collisions times the chance of its likeliest reaction that leaves its central atom there. It has a range where a product can fall back or carry that atom off, or where the whole molecule, if it ignored its neighbours, would fill most sites but leaves within a second, as the further step that uses that state up takes a second or no time. Where r²SCAN+rVV10 has a by-product leave within that second, its calculated exit is the further step, and gives no range.", "log10_of_the_precursor's_uptake_on_TiSi₂(001)_over_that_on_SiO₂": {"r²SCAN+rVV10": ["11.3 to 23.4", "10.0 to 22.0", "9.1 to 21.1"], "rev-vdW-DF2": ["12.2 to 24.7", "10.7 to 23.1", "9.6 to 21.9"], "optB88-vdW": ["10.1 to 22.2", "9.0 to 21.1", "8.2 to 20.3"], "spread": [2.5, 2.0, 1.6]}, "at_250_C": "By r²SCAN+rVV10, on TiSi₂(001) the precursor binds by 7.5 eV and stays, and is assumed to be taken up at every collision, which is an upper limit, as any barrier on its way in is left out. On TiSi₂(001) its bound state already has a bond far longer than in the gas, and so is partly reacted. On TiSi₂(001) the face has to rearrange to reach its bound state. On SiO₂ the precursor is taken up by reacting (O–H* + RuO₄ → O–RuO₃(OH)*), at under 10^-10 s⁻¹, or at about 10^-6 s⁻¹ if that product, which can fall back, is used up at once. Its calculated uptake is at least tenfold faster on TiSi₂(001) by all 3 methods."}, "run_times": {"about": "Measured hours of all the calculations that this pair draws on, most of which other records share. A card is a GPU.", "programs": ["dft", "dft", "PET-MAD-S 1.6.0", "simple-dftd3 1.7"], "r²SCAN+rVV10": {"core_hours": 324.36}, "rev-vdW-DF2": {"core_hours": 25.77}, "optB88-vdW": {"core_hours": 22.28}, "HSE06-D3(BJ)": {"core_hours": 0.04, "card_hours": 0.03}, "ωB97M-V": {"core_hours": 0.08, "card_hours": 0.05}, "searches, and other runs": {"core_hours": 92.09, "card_hours": 0.03}}}